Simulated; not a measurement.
{"formula": "Pd4SnGe3", "space_group": "Pm", "property": "Mössbauer parameters", "of": {"nucleus": "119Sn"}, "method": {"name": "r²SCAN", "program": "dft", "known_error": "In our tests its isomer shifts missed 27 measured ones by 0.12 mm/s on average, and its splittings were typically a quarter off, and too large for tin(II)."}, "notes": ["The parameters are for atoms at rest. Velocities are for the γ ray of 23.87 keV. The splitting has the sign of eQVzz, for the excited level's tabulated quadrupole moment Q of −132 mb (Stone, IAEA, INDC(NDS)-0833, 2021).", "The isomer shift is against CaSnO₃ or SnO₂, from the density at the nucleus by a straight line that is fitted to the measured shifts of 27 sites. How well it ranks similar crystals hasn't been tested.", "Spin–orbit coupling is left out, which can move the gradients at and beside Sn. In our tests it moved some heavy elements' by next to nothing, and Bi's in Bi₂Se₃ by over half."], "structure": {"cell": {"a": 5.906, "b": 3.623, "c": 6.36, "beta": 90.21}, "sites": [["Pd", "1a", 0, 0, 0], ["Pd", "1a", 0.4888, 0, 0.894], ["Pd", "1b", 0.014, 0.5, 0.3645], ["Pd", "1b", 0.4867, 0.5, 0.4952], ["Sn", "1a", 0.812, 0, 0.6066], ["Ge", "1a", 0.3138, 0, 0.2674], ["Ge", "1b", 0.1913, 0.5, 0.775], ["Ge", "1b", 0.6901, 0.5, 0.1114]], "relaxed_in": "r²SCAN", "starting_structure": "a calculated one from the Open Quantum Materials Database"}, "values": {"sites": {"Sn": {"isomer_shift_mm_per_s": 1.91, "quadrupole_splitting_mm_per_s": 0.81, "Vzz_1e21_V_per_m2": -9.75, "asymmetry": 0.03, "Vzz_axis": "towards a neighbouring Pd"}}}, "ground_state": {"method": "r²SCAN", "program": "dft", "energy_above_hull_meV_per_atom": 16, "magnetic_order": "none"}, "notes_on_the_results": {"notes": ["By Löwdin's projections, Sn's valence shell holds 1.43 s and 2.57 p electrons, of which the p orbital along the axis of Vzz holds 0.93 electrons, and the two across it 0.82 each on average. These counts move charge from anions to cations, so they compare only between sites with like neighbours, and to about 0.03 electron. In our tests an imbalance of under 0.2 electron followed the gradient poorly. In a few test crystals an s electron was worth about +3.6 mm/s of shift, and a p electron −0.4."]}, "run_times": {"this_property": ["r²SCAN single point with electric field gradients, 2 runs (8 atoms): 38 s (1,344 k-points) and 67 s (2,880 k-points) on 16 vCPUs (AMD EPYC).", "r²SCAN single point (8 atoms, 660 k-points): 23 s on 16 vCPUs (AMD EPYC).", "Together these used 34 vCPU-minutes."]}}